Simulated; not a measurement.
{"formula": "In12Ga6Ge", "space_group": "R-3", "property": "Bader charges", "method": {"name": "r²SCAN, with Bader's analysis of the density", "program": "our DFT code", "known_error": "In our tests on over 100 crystals, our DFT code's and VASP's mean charges of an element differed by 0.01 e in the median, and by about 0.3 e at most, in perchlorates, where our DFT code's match a calculation with all the electrons."}, "notes": ["A Bader charge is not an oxidation state: in a salt it's usually smaller, and in an alloy it also counts how the atoms share the space.", "Our own script averages the atoms' charges, and gives any maximum of the density on a bond between two like atoms of a non-metal or metalloid to those atoms.", "Electrons between the atoms, as in an electride, count as an atom's unless the density has a maximum there."], "caution": "The crystal's structure or ground state is in some doubt; see the notes after the results.", "structure": {"cell": {"a": 11.233, "c": 12.875}, "sites": [["In", "18f", 0.0316, 0.1855, 0.797], ["In", "18f", 0.139, 0.9354, 0.4068], ["Ga", "18f", 0.0557, 0.5067, 0.6882], ["Ge", "3a", 0, 0, 0]], "relaxed_in": "r²SCAN", "starting_structure": "a calculated one from the Alexandria database"}, "values": {"mean_charges_e": {"In": 0.08, "Ga": -0.1, "Ge": -0.35}, "mean_basin_volumes_Å3": {"In": 26.6, "Ga": 21.5, "Ge": 20.0}}, "ground_state": {"method": "r²SCAN", "program": "our DFT code", "energy_above_hull_meV_per_atom": 114, "magnetic_order": "none"}, "notes_on_the_results": {"notes": ["The remaining notes are on the crystal's structure and ground state.", "The crystal's relaxation moved far from the starting structure.", "Started from a learned potential's guess instead, DFT relaxes the crystal into another form, with space group R-3 and 24.57 Å³ per atom, which is 4 meV per atom lower."]}, "run_times": {"this_property": ["Our DFT code, r²SCAN single point with Bader charges (19 atoms, 196 k-points): 29 s on 16 vCPUs (Intel Xeon)."]}}